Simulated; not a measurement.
{"formula": "CsLiB2Cl8", "space_group": "R-3", "property": "Bader charges", "method": {"name": "r²SCAN+rVV10, with Bader's analysis of the density", "program": "our DFT code", "known_error": "In our tests on over 100 crystals, our DFT code's and VASP's mean charges of an element differed by 0.01 e in the median, and by about 0.3 e at most, in perchlorates, where our DFT code's match a calculation with all the electrons."}, "notes": ["A Bader charge is not an oxidation state: in a salt it's usually smaller, and in an alloy it also counts how the atoms share the space.", "Our own script averages the atoms' charges, and gives any maximum of the density on a bond between two like atoms of a non-metal or metalloid to those atoms.", "The remaining notes are on the crystal's structure and ground state.", "The gap of a halide in r²SCAN+rVV10 is typically 25 to 35% too narrow, by our tests."], "structure": {"cell": {"a": 6.03, "c": 26.511}, "sites": [["Cs", "3a", 0, 0, 0], ["Li", "3b", 0, 0, 0.5], ["B", "6c", 0, 0, 0.2466], ["Cl", "6c", 0, 0, 0.3167], ["Cl", "18f", 0.0044, 0.2954, 0.2242]], "relaxed_in": "r²SCAN+rVV10", "starting_structure": "a calculated one from the Alexandria database"}, "values": {"mean_charges_e": {"Cs": 0.88, "Li": 0.92, "B": 2.04, "Cl": -0.74}, "mean_basin_volumes_Å3": {"Cs": 34.4, "Li": 3.9, "B": 2.5, "Cl": 29.4}}, "ground_state": {"method": "r²SCAN+rVV10", "program": "our DFT code", "energy_above_hull_meV_per_atom": 16, "magnetic_order": "none"}, "run_times": {"this_property": ["Our DFT code, r²SCAN+rVV10 single point with Bader charges (12 atoms, 196 k-points): 6 s on 16 vCPUs (AMD EPYC)."]}}